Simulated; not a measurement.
{"formula": "Rb3U2NpO9", "space_group": "P-3m1", "property": "orbital make-up of the electronic states", "method": {"name": "r²SCAN+U (U = 1 eV on uranium and 1 eV on Np), with Löwdin's projections of the states", "program": "dft", "known_error": "We haven't tested it with a U on an f shell, and without a U another choice of orbitals often changes a share by 10 to 60% of itself, and typically moves a centre by 0.1 eV, or by 0.3 for an early metal's d and 0.7 for a metal's p."}, "notes": ["The DFT code projects the states on free atoms' orbitals, made orthogonal by Löwdin's method, and our own script averages over energy, so counts and shares are approximate.", "A shell's centre is the mean energy of the middle 80% of its filled states, over all its element's atoms, and its marks are the means around their 10% and 90% points. Its count includes its share of the bonds, so a formally empty shell has one too.", "What a shell has below the lowest energy that is counted, as in the 2s bands of N, O and F, is left out, so its count can be short.", "Energies are from the valence-band top, and states are counted down to −12 eV, or −17 for Rb 4p. A shell may have gaps between its marks, so its centre is a mean and needn't be a level. Weight in a distant band can pull a mark far out, and the centre too.", "The U lowers the filled states of the shell that it acts on and raises the empty ones, so these figures depend on its size.", "In reality the 5f states of U and Np are much changed by spin–orbit coupling and by correlation, which are left out, so their figures are only a rough guide.", "The shares of the highest filled and the lowest empty state are means over any states that are degenerate with them. Those within 0.3 eV can differ, since a flatter band nearby can outweigh that state.", "The rest of the states lies in shells that aren't named, such as most elements' outer s, or in no orbital, as between the atoms. Most metals' empty p shells aren't projected on, so their neighbours' counts and shares take in part of that weight.", "The d shells of U and Np are wide enough to take in part of the neighbours' states, so their weight in the filled states can be too high.", "These states are calculated without spin–orbit coupling, which would split Rb 4p.", "The remaining notes are on the crystal's structure and ground state.", "The ground state's moments on uranium and neptunium are the spins alone, without the orbital moments that spin–orbit coupling brings. The real moments on uranium and neptunium, and their order, may be quite different, or they may vanish.", "In our tests on UO₂, CeO₂ and CeF₃, the gap in r²SCAN+U was about 1 to 3 eV too narrow (against the measured gaps in Chen and Kaltsoyannis, J. Phys. Chem. C 126, 11426, 2022; Lukens et al., Chemical Science, 2023; and Itoh et al., Journal of Luminescence, 2009).", "With spin–orbit coupling a gap in r²SCAN+U is usually too narrow, so it needn't be nearer the real one than the gap without.", "r²SCAN+U can choose the wrong magnetic order, or give one to a crystal that really has none."], "caution": "The crystal's structure or ground state is in some doubt; see the notes after the results.", "structure": {"cell": {"a": 6.112, "c": 7.519}, "sites": [["Rb", "1a", 0, 0, 0], ["Rb", "2d", "1/3", "2/3", 0.3337], ["U", "2d", "1/3", "2/3", 0.8329], ["Np", "1b", 0, 0, 0.5], ["O", "3e", 0.5, 0, 0], ["O", "6i", 0.1658, 0.8342, 0.6672]], "relaxed_in": "r²SCAN+U (U = 1 eV on uranium and 1 eV on Np)", "starting_structure": "a calculated one from the Alexandria database"}, "values": {"filled_shells": {"Rb 4p": {"electrons_per_atom": 5.9, "centre_eV": -9.75, "lower_mark_eV": -9.9, "upper_mark_eV": -9.3}, "U 6d": {"electrons_per_atom": 1.6, "centre_eV": -3.68, "lower_mark_eV": -6.2, "upper_mark_eV": -2.6}, "U 5f": {"electrons_per_atom": 2.5, "centre_eV": -1.52, "lower_mark_eV": -3.3, "upper_mark_eV": -0.1}, "Np 6d": {"electrons_per_atom": 1.6, "centre_eV": -3.65, "lower_mark_eV": -6.1, "upper_mark_eV": -2.7}, "Np 5f": {"electrons_per_atom": 3.6, "centre_eV": -1.66, "lower_mark_eV": -3.3, "upper_mark_eV": -0.1}, "O 2p": {"electrons_per_atom": 4.7, "centre_eV": -2.69, "lower_mark_eV": -4.2, "upper_mark_eV": -1.5}}, "shares_within_0.3_eV_of_the_valence_band_top_percent": {"U 5f": 67, "Np 5f": 23, "O 2p": 8, "the rest": 1}, "shares_within_0.3_eV_of_the_conduction_band_bottom_percent": {"Np 5f": 75, "U 5f": 11, "O 2p": 10, "U 6d": 1, "the rest": 3}, "shares_of_the_highest_filled_state_percent": {"Np 5f": 65, "O 2p": 31, "U 5f": 3, "the rest": 1}, "shares_of_the_lowest_empty_state_percent": {"Np 5f": 70, "U 5f": 15, "O 2p": 9, "U 6d": 2, "the rest": 5}}, "ground_state": {"method": "r²SCAN+U", "program": "dft", "energy_above_hull_meV_per_atom": 24, "magnetic_order": "antiferromagnetic"}, "notes_on_the_results": {"notes": ["The highest energy at which Rb 4p holds most of the states is −9.57 eV, and the next band begins 4.45 eV above that.", "The remaining notes are on the crystal's structure and ground state.", "The electrons with a U may settle in several states, and this is the lowest that a search found in this cell."]}, "run_times": {"this_property": ["r²SCAN+U single point with density of states (30 atoms, 75 k-points, 484-point k-mesh for the density of states, spin-polarised): 1.7 min on 16 vCPUs (Intel Xeon)."]}}